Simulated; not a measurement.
{"formula": "Sr4PdPt", "space_group": "I4_1/amd", "property": "relaxed structure and formation energy", "method": {"name": "r²SCAN", "program": "our DFT code", "known_error": "On alloys and other crystals with few anions or none in our tests, it missed measured formation enthalpies by 0.05 eV per atom and volumes by 1.5% on average. Its competing phases and elements may have used any of our builds. Put on one zero, their energies agreed within 0.13 meV per atom in nine of ten, but about one magnetic run in fifty ended in another state."}, "notes": ["A learned potential took the relaxation's first steps, and DFT finished it. No distortion of lower symmetry was looked for, except any that an order of spins or orbitals brings, so the crystal may be unstable against one.", "The values with spin–orbit coupling rest on a further run, with no atom moved. All the others leave it out. In our tests on six compounds, our DFT code and VASP differed by 0.01 eV per atom on average in the coupling's effect on the formation energy.", "The hull is built from a list of measured and predicted phases of these elements, in the same method. Most of those were relaxed by a learned potential and then loosely by DFT, which in a few left the potential's cell as it was.", "In our tests the cohesive energies of 22 transition metals missed by 0.4 eV per atom on average, and a compound carries its elements' errors in proportion.", "The states at the Fermi level are averaged over about 0.1 eV.", "The formation energy is relative to fcc Sr (ferromagnetic in r²SCAN, unlike the real metal; the moments lower that metal by about 8 meV per Sr atom), fcc Pd (ferromagnetic in r²SCAN, unlike the real metal; the moments lower that metal by about 10 meV per Pd atom) and fcc Pt.", "Our list of phases has no other structure of this formula, so none was compared."], "structure": {"origin_choice": 2, "cell": {"a": 7.407, "c": 14.789}, "sites": [["Sr", "16f", 0.2532, 0, 0], ["Pd", "4a", 0, 0.75, 0.125], ["Pt", "4b", 0, 0.25, 0.375]], "relaxed_in": "r²SCAN", "before_relaxation": {"source": "a calculated one from the Alexandria database", "space_group": "I4_1/amd", "origin_choice": 2, "cell": {"a": 7.452, "c": 14.89}, "sites": [["Sr", "16f", 0.2531, 0, 0], ["Pd", "4a", 0, 0.75, 0.125], ["Pt", "4b", 0, 0.25, 0.375]]}}, "values": {"formation_energy_eV_per_atom": -0.568, "energy_above_hull_meV_per_atom": 28, "cohesive_energy_eV_per_atom": 3.39, "band_gap_eV": 0.0, "states_at_fermi_level_per_eV_per_atom": 0.14, "unenhanced_sommerfeld_coefficient_mJ_per_K2_per_mol_of_atoms": 0.33, "density_g_per_cm3": 5.34, "volume_Å3_per_atom": 33.81, "magnetic_order": "none", "formation_energy_with_spin_orbit_eV_per_atom": -0.547, "band_gap_with_spin_orbit_eV": 0.0, "states_at_fermi_level_with_spin_orbit_per_eV_per_atom": 0.09, "dimensions_of_bonding": 3, "is_polar": false, "nearest_neighbours_Å": {"Sr–Pt": 3.19, "Sr–Pd": 3.22}, "neighbours": {"Sr": "2 Pt at 3.19 Å, 2 Pd at 3.22 Å and 6 Sr (1 at 3.66, 4 at 3.70 and 1 at 3.75 Å)", "Pd": "8 Sr at 3.22 Å [cube]", "Pt": "8 Sr at 3.19 Å [cube]"}, "lowest_mixture_of_other_formulas": [{"formula": "Sr3Pd2", "space_group": "R-3", "share_of_atoms": 0.417, "formation_energy_eV_per_atom": -0.538, "structure_is_by_analogy": true}, {"formula": "Sr7Pt3", "space_group": "Pnma", "share_of_atoms": 0.417, "formation_energy_eV_per_atom": -0.664, "structure_is_from": "the Materials Project"}, {"formula": "Sr3Pt", "space_group": "P6_322", "share_of_atoms": 0.167, "formation_energy_eV_per_atom": -0.571, "structure_is_from": "OQMD"}], "energy_above_that_mixture_meV_per_atom": 28}, "notes_on_the_results": {"notes": ["No lower state came from starting with parallel spins.", "It has no gap, as the valence and conduction bands overlap, by at least 0.34 eV.", "With spin–orbit coupling it has no gap, as the valence and conduction bands overlap by at least 0.19 eV. Without it there is none, as they overlap by at least 0.34 eV. The two overlaps come from different k-points, so a change in them needn't all be the coupling's."]}, "run_times": {"relaxation_and_ground_state": ["The learned potential PET-MAD, first guess at the structure, which DFT may not use (12 atoms): 11 s on 4 vCPUs (Intel Xeon).", "Our DFT code, r²SCAN single point, 5 runs (12 atoms): from 19 s (75 k-points, light settings) to 64 s (3×3×3 k-mesh, spin-polarised) on 4 vCPUs (Intel Xeon), summing to 3.4 min.", "Our DFT code, r²SCAN relaxation (12 atoms, 5×5×5 k-mesh, 4 steps): 10 s on 16 vCPUs (AMD EPYC).", "Our DFT code, r²SCAN single point with band energies, 3 runs (12 atoms, 147 k-points): from 9 s (bands at 70 k-points) to 26 s (bands at 201 k-points) on 16 vCPUs (AMD EPYC), summing to 44 s.", "Our DFT code, r²SCAN single point with band energies (12 atoms, 147 k-points, bands at 16 k-points): 43 s on 4 vCPUs (Intel Xeon).", "Our DFT code, r²SCAN single point with density of states (12 atoms, 75 k-points, 600-point k-mesh for the density of states): 11 s on 16 vCPUs (AMD EPYC).", "Our DFT code, r²SCAN+SOC single point with density of states (12 atoms, 75 k-points, 600-point k-mesh for the density of states): 1.7 min on 16 vCPUs (AMD EPYC).", "Our DFT code, r²SCAN+SOC single point with band energies (12 atoms, 75 k-points, bands at 11 k-points): 18 s on 16 vCPUs (AMD EPYC).", "Together these used 66 vCPU-minutes."]}}